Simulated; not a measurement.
{"formula": "La2Ni3Ge", "space_group": "P-6m2", "property": "magnetic moments under pressure", "method": {"name": "r²SCAN, from cells of slightly less and more volume with the shape and atoms relaxed, at 0 K", "program": "dft", "known_error": "In our tests of r²SCAN on three strongly magnetic metals, the net moment's fall with pressure was within 12% of the measured one in two of them, but three times too small in YFe₂, and in 29 crystals whose d ln m/d ln V was 1 or more, another meta-GGA found no magnetic order in half, and typically differed by a factor of two in the rest."}, "caution": "The crystal's structure or ground state is in some doubt; see the notes after the results.", "values": {"log_moment_slope_with_log_volume": 2.89, "hydrostatic_bulk_modulus_GPa": 90.2}, "structure": {"cell": {"a": 4.121, "c": 8.211}, "sites": [["La", "2g", 0, 0, 0.2442], ["Ni", "1c", "1/3", "2/3", 0], ["Ni", "1d", "1/3", "2/3", 0.5], ["Ni", "1e", "2/3", "1/3", 0], ["Ge", "1f", "2/3", "1/3", 0.5]], "relaxed_in": "r²SCAN", "starting_structure": "a calculated one, made by putting other elements into a structure from the Materials Project or the Crystallography Open Database and relaxing it with the learned potential PET-OMat"}, "ground_state": {"method": "r²SCAN", "program": "dft", "energy_above_hull_meV_per_atom": 30, "magnetic_order": "ferromagnetic", "kind_of_order_is_decided_in_this_method": false}, "notes_on_the_results": {"notes": ["With 2% less and more volume (steps of 0.02 in ln V), and the shape and atoms relaxed, in the same magnetic order, the pressure changes by +1.87 and −1.73 GPa, which is a bulk modulus of 90.2 GPa. Each 1% of volume changes a by 0.26% and c by 0.49%.", "The integral of the spin density's size, which is 0.16 μB per atom, changes by −6.03% when squeezed and by +5.52% when stretched, so d ln m/d ln V is 2.89. The net moment changes by −0.024 and +0.020 μB per formula unit.", "The remaining notes are on the crystal's structure and ground state.", "The magnetic order is undecided, since the lowest states are too close to rank with confidence. DFT often gives a metal weak moments that the real one lacks, so this one's may not be real."]}, "run_times": {"this_property": ["r²SCAN relaxation in a fixed cell, 5 runs (6 atoms, 864 k-points, spin-polarised): from 14 s (1 step) to 22 s (3 steps) on 16 vCPUs (AMD EPYC), summing to 93 s."]}}